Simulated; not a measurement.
{"formula": "Cu3AsSe3S", "space_group": "Cm", "property": "surface energy and work function", "of": {"face": "(1 1 0)", "terminations": ["half a plane of Cu, with Se at 0.49 Å and Cu at 1.18 Å beneath it as cut", "half a plane of Cu, with Se at 0.67 Å and Cu at 1.40 Å beneath it as cut"]}, "method": {"name": "r²SCAN on a slab", "program": "dft", "known_error": "In our r²SCAN tests, work functions were 0.2 eV too low on average and up to 0.7 (37 faces of 16 crystals), and five elements' mean surface energies within 21% of measurement; compounds' are untested."}, "notes": ["The surface stress is rough: in our test on one face of a metal, it went from 0.8 to 1.9 N/m with the mesh and the thickness.", "The cut leaves half of one plane on each side, and a face that ends in a whole plane can have very different values.", "The cut breaks 10.5 Cu–Se (2.39 to 2.42 Å) and 1.5 Cu–S (2.27 Å) bonds per nm², for the two new faces together.", "The slab's two sides differ, so its energy and stress are their means, and any pair of numbers is in the order of the terminations.", "The slab is bare and stoichiometric. A learned potential (PET-OMat) chose its cut and starting positions, from which r²SCAN relaxed it, with its middle held. A reconstruction may have been missed, and no other thickness was tried.", "The remaining notes are on the crystal's structure and ground state.", "r²SCAN puts Cu's and Ag's filled d levels too high, so such a compound's gap is typically 0.6 to 1.1 eV too narrow, and can close."], "caution": "Some of these results are doubtful; see the notes after them.", "values": {"mean_surface_energy_J_per_m2": 0.38, "work_function_eV": [4.83, 4.8], "mean_tensile_surface_stress_averaged_over_directions_N_per_m": -0.1, "outer_atoms_move_out_from_slab_middle_A": [{"Cu": -0.94}, {"Cu": -1.16}]}, "structure": {"cell": {"a": 7.739, "b": 7.787, "c": 6.666, "beta": 125.11}, "sites": [["Cu", "2a", 0, 0, 0], ["Cu", "4b", 0.0224, 0.2632, 0.5252], ["As", "2a", 0.5228, 0, 0.0103], ["Se", "2a", 0.1359, 0, 0.7512], ["Se", "4b", 0.1451, 0.2454, 0.2693], ["S", "2a", 0.6414, 0, 0.7601]], "relaxed_in": "r²SCAN", "starting_structure": "a calculated one from the Open Quantum Materials Database", "slab": {"atoms": 48, "thickness_A": 14.7, "surface_cell": {"a": 6.67, "b": 10.28, "gamma": 102.4}}}, "ground_state": {"method": "r²SCAN", "program": "dft", "energy_above_hull_meV_per_atom": 13, "magnetic_order": "none"}, "notes_on_the_results": {"notes": ["Relaxing moves Cu atoms by up to 1.3 Å, so the values are of a face that has rearranged, and may no longer end as it was cut.", "The atoms of so soft a crystal can stay where the learned potential left them, with forces under the limit, so the outer atoms' moves are unsure.", "Another cut of this face gives 0.4 J/m², as the mean of its two sides."]}, "run_times": {"this_property": ["The learned potential PET-OMat, first guess at the structure, which DFT may not use (8 atoms): 7 s on 4 vCPUs (Intel Xeon).", "The learned potential PET-OMat, screening and relaxations of candidate slabs, 4 runs (at most 112 atoms): from 48 s (1 face) to 3.0 min (14 faces) on 16 vCPUs, summing to 5.9 min.", "r²SCAN relaxation in a fixed cell, 7 runs (cell with vacuum): from 69 s (24 atoms, 36 k-points, 6 steps) to 4.5 min (24 atoms, 49 k-points, 7 steps) on 16 vCPUs (AMD EPYC), summing to 16 min.", "r²SCAN single point, 12 runs: from 34 s (8 atoms, 1,200 k-points) to 3.4 min (48 atoms, 54 k-points, cell with vacuum) on 16 vCPUs (AMD EPYC), summing to 20 min.", "Together these used 11 vCPU-hours.", "These runs were for 7 cuts of its faces together."]}}